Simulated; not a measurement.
{"formula": "ScTeS", "space_group": "Cmcm", "property": "Bader charges", "method": {"name": "r²SCAN+rVV10, with Bader's analysis of the density", "program": "our DFT code", "known_error": "In our tests on over 100 crystals, our DFT code's and VASP's mean charges of an element differed by 0.01 e in the median, and by about 0.3 e at most, in perchlorates, where our DFT code's match a calculation with all the electrons."}, "notes": ["A Bader charge is not an oxidation state: in a salt it's usually smaller, and in an alloy it also counts how the atoms share the space.", "Our own script averages the atoms' charges, and gives any maximum of the density on a bond between two like atoms of a non-metal or metalloid to those atoms.", "Electrons between the atoms, as in an electride, count as an atom's unless the density has a maximum there.", "The values leave out spin–orbit coupling."], "structure": {"cell": {"a": 3.973, "b": 14.435, "c": 5.215}, "sites": [["Sc", "4c", 0, 0.1925, 0.25], ["Te", "4c", 0, 0.5398, 0.25], ["S", "4c", 0, 0.8059, 0.25]], "relaxed_in": "r²SCAN+rVV10", "starting_structure": "a calculated one from the Alexandria database"}, "values": {"mean_charges_e": {"Sc": 1.77, "Te": -0.44, "S": -1.33}, "mean_basin_volumes_Å3": {"Sc": 10.9, "Te": 35.3, "S": 28.6}}, "ground_state": {"method": "r²SCAN+rVV10", "program": "our DFT code", "energy_above_hull_meV_per_atom": 92, "magnetic_order": "none"}, "run_times": {"this_property": ["Our DFT code, r²SCAN+rVV10 single point with Bader charges (6 atoms, 640 k-points): 23 s on 4 vCPUs (AMD EPYC)."]}}